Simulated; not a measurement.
{"formula": "ZnSO4", "space_group": "F-43m", "property": "effective masses", "method": {"name": "r²SCAN without spin–orbit coupling or phonons, as the bare bands' conductivity masses, averaged over each edge's carriers at 300 K", "program": "The DFT code and BoltzTraP2 26.3.1", "known_error": "We have no test on bands as narrow as its holes', whose masses depend strongly on the functional, and whose real carriers often hop as small polarons, while in our tests the electrons' masses of 12 semiconductors were 8% off HSE06's."}, "notes": ["The distance to the next band is the least at one k-point, among the states within 0.1 eV of the edge.", "Values are capped at 50 mₑ. A heavier mass is only rough, and the interpolation's noise can make it far too light.", "The remaining notes are on the crystal's structure and ground state.", "A real form can lie above another if it is made at high pressure or temperature. DFT can also misrank two forms, as r²SCAN puts rutile above anatase, and hcp Co above bcc.", "The gap in r²SCAN is typically 20 to 30% too narrow, by our tests."], "structure": {"cell": {"a": 7.789}, "sites": [["Zn", "4a", 0, 0, 0], ["S", "4c", 0.25, 0.25, 0.25], ["O", "16e", 0.1414, 0.1414, 0.1414]], "relaxed_in": "r²SCAN", "starting_structure": "a calculated one from the Materials Project"}, "values": {"electron_mass_mₑ": 0.53, "electron_density_of_states_mass_mₑ": 0.53, "effective_density_of_conduction_states_at_300_K_per_cm3": 9.6e+18, "conduction_bottom_at": "Γ", "distance_to_the_next_conduction_band_eV": 2.68, "hole_mass_mₑ": "over 50", "hole_density_of_states_mass_mₑ": "over 50", "valence_top_at": "L", "distance_to_the_next_valence_band_eV": 0.0}, "ground_state": {"method": "r²SCAN", "program": "dft", "energy_above_hull_meV_per_atom": 97, "magnetic_order": "none"}, "notes_on_the_results": {"notes": ["The valence band comes within 0.02 eV of its top at Γ too.", "Holes, whose edge lies at L: 53 mₑ in all directions. Their band comes within 0.02 eV of that edge at Γ, where the gap counts as direct. Their density-of-states mass, with all bands and valleys, is 51 mₑ. At the edge's own wavevector, the next band lies 0.12 eV lower. Among the states within 0.1 eV of the edge, that vertical distance falls to zero.", "The remaining notes are on the crystal's structure and ground state.", "The crystal lies 97 meV per atom above another structure of this formula, one built by analogy with a form of MgSO₄, in space group Cmcm."]}, "run_times": {"this_property": ["r²SCAN single point with band energies, 5 runs (6 atoms, 4×4×4 k-mesh): from 6 s (bands at 22 k-points) to 21 s (bands at 320 k-points) on 4 vCPUs (AMD EPYC), summing to 55 s.", "BoltzTraP2, band interpolation and Boltzmann transport (6 atoms, 4 bands, 106 irreducible k-points): 5 s on 4 vCPUs (Intel Xeon).", "Together these used 4.0 vCPU-minutes."]}}